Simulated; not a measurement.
{"formula": "PrCuSb2", "space_group": "P4/nmm", "property": "Bader charges", "method": {"name": "r²SCAN, with Bader's analysis of the density", "program": "our DFT code", "known_error": "In our tests on ten compounds of lanthanides with 4f in the core, our DFT code's charge on the lanthanide was 0.03 to 0.08 e higher than VASP's, and no other element's differed by more."}, "notes": ["Sites are numbered by element in the order of the structure's list, and are given only where an element's atoms differ by 0.05 e or more.", "A Bader charge is not an oxidation state: in a salt it's usually smaller, and in an alloy it also counts how the atoms share the space.", "Our own script averages the atoms' charges, and gives any maximum of the density on a bond between two like atoms of a non-metal or metalloid to those atoms.", "Electrons between the atoms, as in an electride, count as an atom's unless the density has a maximum there.", "The values leave out spin–orbit coupling.", "The remaining notes are on the crystal's structure and ground state.", "Pr is calculated as trivalent, with its 4f electrons held in the core, so their moment and levels are left out. Its PAW file is pslibrary's, regenerated with an added f projector that was set by agreement with VASP.", "The ground state's values with spin–orbit coupling are our DFT code's without it, plus the changes that VASP finds in r²SCAN, since our DFT code can't add it with our PAW files that hold 4f electrons in the core."], "values": {"mean_charges_e": {"Pr": 1.53, "Cu": -0.08, "Sb": -0.73}, "charges_of_unlike_sites_e": {"Sb1": -0.57, "Sb2": -0.88}, "mean_basin_volumes_Å3": {"Pr": 21.5, "Cu": 15.1, "Sb": 30.6}}, "structure": {"origin_choice": 2, "cell": {"a": 4.337, "c": 10.41}, "sites": [["Pr", "2c", 0.25, 0.25, 0.2525], ["Cu", "2a", 0.75, 0.25, 0], ["Sb", "2b", 0.75, 0.25, 0.5], ["Sb", "2c", 0.25, 0.25, 0.8532]], "relaxed_in": "r²SCAN", "starting_structure": "a calculated one from the Materials Project"}, "ground_state": {"method": "r²SCAN", "program": "our DFT code", "energy_above_hull_meV_per_atom": 0, "magnetic_order_without_4f_moments": "none"}, "run_times": {"this_property": ["Our DFT code, r²SCAN single point with Bader charges (8 atoms, 432 k-points): 23 s on 4 vCPUs (AMD EPYC)."]}}